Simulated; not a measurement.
{"formula": "Ti3Rh2Pt", "space_group": "Cmmm", "property": "surface energy and work function", "of": {"face": "(1 1 0)", "terminations": ["Ti, with Rh at 0.64 Å, Ti at 1.28 Å and Pt at 1.94 Å beneath it as cut", "Rh, with Ti at 0.64 Å and Pt at 1.29 Å beneath it as cut"]}, "method": {"name": "r²SCAN on a slab", "program": "dft", "known_error": "In our r²SCAN tests on four faces of Fe and Ni, work functions were 0.25 to 1.0 eV too low, and Fe's mean surface energy matched measurement; other magnets' are untested."}, "notes": ["The slab was started in the crystal's magnetic order, and no other was tried at the face.", "The surface stress is rough: in our test on one face of a metal, it went from 0.8 to 1.9 N/m with the mesh and the thickness.", "The moments are sizes, for each element's outermost atoms, however deep those lie. Each is within a sphere whose radius is about 0.4 of its atom's shortest bond, so a change in that bond at the face changes the value by that alone.", "The cut breaks 25.9 Ti–Rh (2.71 to 2.72 Å), 12.9 Ti–Ti (2.85 to 2.90 Å), 8.6 Rh–Pt (2.88 Å), 8.6 Ti–Pt (2.72 Å) and 4.3 Rh–Rh (2.89 Å) bonds per nm², for the two new faces together.", "The slab's two sides differ, so its energy and stress are their means, and any pair of numbers is in the order of the terminations.", "The slab is bare and stoichiometric. A learned potential (PET-OMat) chose its cut and starting positions, from which r²SCAN relaxed it, with its middle held. A reconstruction may have been missed, and no other thickness was tried.", "The values leave out spin–orbit coupling."], "caution": "The crystal's structure or ground state is in some doubt; see the notes after the results.", "structure": {"cell": {"a": 4.081, "b": 12.215, "c": 3.601}, "sites": [["Ti", "2a", 0, 0, 0], ["Ti", "4i", 0, 0.3312, 0], ["Rh", "4j", 0, 0.166, 0.5], ["Pt", "2c", 0.5, 0, 0.5]], "relaxed_in": "r²SCAN", "starting_structure": "a calculated one from the Alexandria database", "slab": {"atoms": 36, "thickness_A": 11.6, "surface_cell": {"a": 6.44, "b": 7.2, "gamma": 90.0}}}, "values": {"mean_surface_energy_J_per_m2": 2.4, "work_function_eV": [3.86, 3.99], "mean_tensile_surface_stress_averaged_over_directions_N_per_m": 3.3, "outer_atoms_move_out_from_slab_middle_A": [{"Ti": -0.11}, {"Rh": -0.25}], "moment_within_spheres_of_topmost_atoms_μB": [{"Ti": 0.88}, {"Ti": 0.19}], "their_moment_within_spheres_in_the_crystal_μB": [{"Ti": 0.43}, {"Ti": 0.45}]}, "ground_state": {"method": "r²SCAN", "program": "dft", "energy_above_hull_meV_per_atom": 28, "magnetic_order": "antiferromagnetic"}, "notes_on_the_results": {"notes": ["Another cut of this face gives 2.34 J/m², as the mean of its two sides.", "Another cut of this face gives 2.38 J/m².", "The remaining notes are on the crystal's structure and ground state.", "DFT often gives a metal weak moments that the real one lacks, so this one's may not be real."]}, "run_times": {"this_property": ["The learned potential PET-OMat, first guess at the structure, which DFT may not use (12 atoms): 13 s on 4 vCPUs (AMD EPYC).", "The learned potential PET-OMat, screening and relaxations of candidate slabs, 3 runs (at most 96 atoms): from 45 s (1 face) to 3.5 min (13 faces) on 16 vCPUs, summing to 5.0 min.", "r²SCAN relaxation in a fixed cell, 5 runs (spin-polarised, cell with vacuum): from 3.2 min (24 atoms, 45 k-points, 7 steps) to 14 min (36 atoms, 30 k-points, 11 steps) on 16 vCPUs (Intel Xeon), summing to 46 min.", "r²SCAN single point, 8 runs (spin-polarised): from 81 s (12 atoms, 1,232 k-points) to 11 min (36 atoms, 72 k-points, cell with vacuum) on 16 vCPUs (Intel Xeon), summing to 42 min.", "Together these used 25 vCPU-hours.", "These runs were for 5 cuts of its faces together."]}}